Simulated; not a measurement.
{"property": "core-level binding energies and their shifts (XPS)", "surface": "Ir(111), with a quarter layer of O in fcc hollows (2×2)", "species": "SiH2Cl2 (dichlorosilane), adsorbed whole. 1 of its Cl is bonded to 1 Ir of the surface.", "structure_from": "r²SCAN+rVV10 in our DFT code relaxed it, after a search with a learned potential. It's the lowest structure found in which the adsorbate stays whole, but the search also met a lower product of a reaction. In that functional it lies at -0.73 eV from the clean slab and the free adsorbate.", "series": ["Core levels after adsorption of the chlorosilanes on Ir(111), with a quarter layer of O in fcc hollows (2×2), changing the number of Cl", "Core levels after adsorption of the disubstituted silanes, SiH2X2, on Ir(111), with a quarter layer of O in fcc hollows (2×2), changing the group X", "Core levels after adsorption of SiH2Cl2 on metals with adsorbed O, changing the metal, with its usual cover of O"], "slab": "The slab was cut from the bulk crystal, with 4 atomic layers. The lowest 2 are held at the bulk's places. Here its cell has 64 Ir, 4 O, Si, 2 H and 2 Cl in all, on 1.02 nm², which makes 0.98 of the added species per nm².", "definition": "A binding energy is the energy that takes one electron out of that atom's core shell, with the other electrons relaxed and the nuclei held, as in the main line of an X-ray photoelectron spectrum (XPS). It counts from the Fermi level. For a shift from a gas, the clean face's work function is added. A shift is this line less the other, so that a positive one is a higher binding energy. Its initial-state part is the change in the depth of the shell's Kohn–Sham level without a hole, and its final-state part is the rest, which is negative where the hole is better screened. Satellites, multiplets and vibrations are left out.", "method": "Plane-wave PAW DFT in VASP 6.6.1, in r²SCAN, RPBE and PBEsol, all on that one structure, with a cutoff of 450 eV, real-space projectors, Gaussian smearing of 0.15 eV, a shifted 3×3 mesh, and the Coulomb kernel cut off across the vacuum. The PAW files are Ir, O, Si_GW, H and Cl_GW. Each energy is the difference of two self-consistent total energies, with and without the hole (ΔSCF). The hole is spherical and has no spin, and the rest of the core is frozen. The runs have no spin. The electron goes to the Fermi level. Our own classical correction, for a charge and its mirror image with the calculated dipole, takes out the repulsion of the hole's periodic images. Charges are Bader's, from critic2, and count the hole's own. They're only a rough guide to a shift, since a hole makes its atom's basin swell, and the border between two atoms of one element moves easily. So a species' gain of Bader electrons overstates what the hole draws from the slab, most of all where its atom is bonded to the surface. A bond here is a distance within about 0.4 Å of the sum of two covalent radii.", "scale": "The calculation gives only differences, so each functional is made to match one measured line of each element, which no shift depends on: Si 2p3/2 at 107.1 eV in SiH4 gas (our estimate from the 107.3 eV that Ozaki et al., 2016 give for Si 2p, which we take for the doublet's centre); Cl 2p3/2 at 207.39 eV in HCl gas (as given by Beach, 1985); Ir 4f7/2 at 60.8 eV from the Fermi level in iridium (as given by the X-Ray Data Booklet).", "known_errors": "Our lab check was on faces of metals, clean and with atoms or small molecules. r²SCAN missed 19 measured shifts of the substrate's own top atoms by 0.07 eV on average, or 20% of their mean size (RPBE by 0.06 eV and PBEsol by 0.06 eV), and by 0.1 at most, and had the right sign in 15 of the 15 of 0.2 eV or more. It missed 34 binding energies by 0.20 eV on average, or 0.05% (RPBE by 0.26 eV and PBEsol by 0.27 eV), and by 0.7 at most. In a change of those from one species or surface to another it missed by 0.29 eV, or 23% of the changes' mean size. That met our own marks. It had no case like this one, with such a species on this sort of substrate, so these values' errors may be larger. On the molecules by which we chose the PAW files, r²SCAN's shifts differed on average from those of all-electron PySCF, whose whole core relaxes, by 0.18 eV for Si (7%; 6 molecules; 0.11 eV in the final-state part alone) and 0.09 eV for Cl (3%; 7 molecules; 0.03 eV in the final-state part alone). No all-electron calculation has tested the frozen core of Ir. In tests on Al, Cu or Ru, a line moved by 0.02 eV on average and 0.07 at most with the holes twice as far apart, at the same coverage (6 holes, in PBEsol); by 0.01 eV on average and 0.02 at most with a finer k-mesh (6 holes, in PBEsol); by 0.04 eV on average and 0.14 at most with a cutoff of 600 eV and exact projectors (6 holes, in r²SCAN). At the top of a tall species the holes' distance moved one by 0.11 eV. No thicker slab of a metal was tested. No shift of a surface species from a free molecule was checked against measurements, and such a one also has the error of the face's vacuum level. The lines are for this coverage, and include the field of the species in the other cells. In three PBEsol tests outside metals, a quarter of the coverage moved a line by 0.14 to 0.37 eV, or 14 to 27% of the species' change to the vacuum level. A line also depends on its structure: bonds 0.02 Å shorter moved one molecule's Hf 4f by 0.22 eV.", "substrate": {"about": "Its own lines are of a hole in a supercell of 64 atoms of the bulk crystal, at the slab's calculated lattice. The scales' crystals have lattices of their own, so even a pure metal's line can differ a little from the one that sets its scale.", "binding_energy_eV": {"Ir 4f7/2": {"r²SCAN": 60.81, "RPBE": 60.81, "PBEsol": 60.81}}, "clean_face's_work_function_eV": {"r²SCAN": 5.71, "RPBE": 5.47, "PBEsol": 5.73}, "work_function_with_the_species_in_r²SCAN_eV": 5.3}, "lines": [{"line": "Si 2p3/2", "atom": "Si1", "which_is": "Si in SiH2Cl2, bonded to 2 H and 2 Cl", "atoms_like_it_with_itself": 1, "bond_lengths_ang": {"H": [1.47, 1.47], "Cl": [2.04, 2.11]}, "height_over_the_clean_face's_outermost_heavy_atom_ang": 2.2, "binding_energy_eV": {"r²SCAN": 101.8, "RPBE": 101.74, "PBEsol": 101.63}, "shifts": [{"from": "free SiH2Cl2's Si bonded to 2 H and 2 Cl", "eV": {"r²SCAN": -1.33, "RPBE": -1.48, "PBEsol": -1.37}, "initial-state_part_in_r²SCAN_eV": 0.83, "final-state_part_in_r²SCAN_eV": -2.16}], "in_r²SCAN": {"bader_charge_without_and_with_the_hole_e": [2.71, 1.77], "species'_gain_of_bader_electrons_with_the_hole": 0.53, "correction_for_the_hole's_images_already_included_eV": -0.09}}, {"line": "Cl 2p3/2", "atom": "Cl2", "which_is": "Cl in SiH2Cl2, bonded to Si, and to Ir of the surface", "atoms_like_it_with_itself": 1, "bond_lengths_ang": {"Si": [2.11], "surface Ir": [2.55]}, "height_over_the_clean_face's_outermost_heavy_atom_ang": 1.3, "binding_energy_eV": {"r²SCAN": 199.63, "RPBE": 199.66, "PBEsol": 199.6}, "shifts": [{"from": "free SiH2Cl2's Cl bonded to Si", "eV": {"r²SCAN": -1.11, "RPBE": -1.25, "PBEsol": -1.12}, "initial-state_part_in_r²SCAN_eV": 1.6, "final-state_part_in_r²SCAN_eV": -2.71}], "in_r²SCAN": {"bader_charge_without_and_with_the_hole_e": [-0.65, -0.07], "species'_gain_of_bader_electrons_with_the_hole": 0.38, "correction_for_the_hole's_images_already_included_eV": -0.07}}, {"line": "Cl 2p3/2", "atom": "Cl3", "which_is": "Cl in SiH2Cl2, bonded to Si", "atoms_like_it_with_itself": 1, "bond_lengths_ang": {"Si": [2.04]}, "height_over_the_clean_face's_outermost_heavy_atom_ang": 4.2, "doubt": "The hole draws much of an electron from the slab, although it lies over 4 Å above the surface. That state may be weak in a spectrum, whose main line would then lie higher.", "binding_energy_eV": {"r²SCAN": 199.9, "RPBE": 199.93, "PBEsol": 199.81}, "shifts": [{"from": "free SiH2Cl2's Cl bonded to Si", "eV": {"r²SCAN": -0.84, "RPBE": -0.98, "PBEsol": -0.92}, "initial-state_part_in_r²SCAN_eV": 0.76, "final-state_part_in_r²SCAN_eV": -1.6}], "in_r²SCAN": {"bader_charge_without_and_with_the_hole_e": [-0.74, -0.06], "species'_gain_of_bader_electrons_with_the_hole": 0.48, "correction_for_the_hole's_images_already_included_eV": -0.36}}, {"line": "Ir 4f7/2", "atom": "Ir4", "which_is": "surface Ir bonded to 9 Ir, and to Cl of the species", "atoms_like_it_with_itself": 1, "bond_lengths_ang": {"Ir": "2.72 to 2.73", "species Cl": [2.55]}, "height_over_the_clean_face's_outermost_heavy_atom_ang": -1.2, "binding_energy_eV": {"r²SCAN": 60.32, "RPBE": 60.33, "PBEsol": 60.35}, "shifts": [{"from": "the substrate's own line", "eV": {"r²SCAN": -0.49, "RPBE": -0.48, "PBEsol": -0.46}, "initial-state_part_in_r²SCAN_eV": -0.5, "final-state_part_in_r²SCAN_eV": 0.01}], "in_r²SCAN": {"bader_charge_without_and_with_the_hole_e": [0.03, -0.13], "correction_for_the_hole's_images_already_included_eV": 0.0}}], "agreement_of_the_functionals": {"shifts_whose_sign_they_agree_on": 4, "shifts_whose_sign_they_disagree_on": 0, "their_mean_span": "0.12 eV, or 12% of the shifts' mean size"}, "clean_face's_top_atoms'_binding_energies_in_r²SCAN_eV": ["Ir bonded to O and 9 Ir, 1.2 Å deep: 60.71", "Ir bonded to 9 Ir, 1.3 Å deep: 60.08", "Ir bonded to 12 Ir, 3.4 Å deep: 60.88"], "structure": {"about": "In Å, with z along the outward normal. The atoms with lines are numbered, and the rest of the species and the slab's nearest atoms follow.", "cell_ang": [[10.844, 0.0, 0.0], [-5.422, 9.391, 0.0], [0.0, 0.0, 23.0]], "atoms": ["Si1 0.00 0.00 0.00", "Cl2 1.65 0.96 -0.90", "Cl3 0.29 0.28 1.99", "Ir4 1.55 0.90 -3.44", "H -1.22 0.69 -0.43", "H 0.08 -1.43 -0.32", "O -1.15 2.48 -2.25", "O 1.57 -2.23 -2.24", "Ir 1.56 -0.66 -5.67", "Ir 0.21 1.68 -5.68", "Ir 2.91 1.68 -5.67", "Ir 0.13 -1.42 -3.44", "Ir -1.17 0.83 -3.44", "Ir 2.98 -1.42 -3.45", "Ir 0.26 3.30 -3.45", "Ir 4.28 0.83 -3.45", "Ir 2.85 3.30 -3.45", "O 4.26 2.46 -2.24"]}, "run_times": ["the ground state of a slab in VASP, in PBEsol and then RPBE and then r²SCAN (73 atoms): 5,407 s on 16 vCPUs (Intel Xeon).", "a core hole of a slab in VASP, in PBEsol and then RPBE and then r²SCAN, 4 runs (73 atoms): 1,489 to 3,189 s each on 16 vCPUs (AMD EPYC, Intel Xeon)."]}